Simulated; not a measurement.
{"formula": "YCu6Si2", "space_group": "P4/mmm", "property": "optical response and colour of a metal", "method": {"name": "r²SCAN", "program": "dft", "known_error": "In our tests on 21 metals, its reflectance near 633 nm missed the measured one by 4 percentage points in the median, but by 19 to 28 in copper, TiN and AuAl₂, and in an earlier test by 38 in VN."}, "notes": ["The spectrum is that of independent particles, without local fields or spin–orbit coupling. The free electrons' damping isn't calculated, but taken as 0.1 eV. The transitions between bands are smeared by 0.1 eV, and their lifetimes, which would smooth peaks and dips, are left out.", "A reflectance is a flat surface's at normal incidence, and the colour is that of its mirror reflection in daylight. They and ε are means over polarisations. The film is free-standing and has that mean ε, and the sunlight is AM1.5G. The sphere is far smaller than the wavelength, and a value for a range is a mean over photon energy. The dip is the lowest clear local minimum from 390 to 750 nm, and its place is only rough.", "r²SCAN puts the filled d bands of Cu too high, so any transitions from them begin too low, in a true metal by some tenths of an eV.", "The lowest plasmon is taken as the first energy at which ε₁ rises through zero with an ε₂ under 2, or under 5 if that zero is sharp. The strongest peak of energy loss can lie far higher. Over 8 eV ε₁ often grazes zero, so the plasmon can be many eV wide, and another zero could have counted. Its energy hasn't been tested against measurement."], "values": {"unscreened_plasma_energy_of_free_electrons_eV": 5.72, "least_unscreened_plasma_energy_over_polarisations_eV": 5.57, "polarisation_of_plasmon_and_onset": "none, as they are those of the mean ε", "lowest_plasmon_eV": 15.34, "interband_onset_eV": null, "reflectance_percent": {"450 nm": 46, "550 nm": 52, "633 nm": 63, "650 nm": 64}, "permittivity_at_633_nm": {"ε1": -8.9, "ε2": 12}, "dip_in_reflectance": {"wavelength_nm": 430, "reflectance_percent": 45}, "interband_ε2": {"0.5 eV": 69, "0.75 eV": 47, "1 eV": 27, "1.25 eV": 20, "1.5 eV": 19, "2 eV": 11, "3 eV": 12, "5 eV": 7.9}, "plasmonic_quality_−ε1/ε2_at_633_nm": 0.72, "colour_CIELAB": {"L*": 78, "a*": 6, "b*": 8, "C*": 10}, "sunlight_absorbed_by_an_opaque_piece_percent": 35, "daylight_through_a_10_nm_film_percent": 38, "width_of_hyperbolic_range_eV": 0.0, "absorption_of_a_small_sphere_in_water_um2_per_um3": {"400 to 700 nm": 21, "700 to 1350 nm": 5.3}, "mean_interband_ε2_from_800_to_2500_nm": 33}, "structure": {"cell": {"a": 4.004, "c": 7.748}, "sites": [["Y", "1a", 0, 0, 0], ["Cu", "1b", 0, 0, 0.5], ["Cu", "1d", 0.5, 0.5, 0.5], ["Cu", "4i", 0, 0.5, 0.3093], ["Si", "2h", 0.5, 0.5, 0.1529]], "relaxed_in": "r²SCAN", "starting_structure": "a calculated one from the Alexandria database"}, "ground_state": {"method": "r²SCAN", "program": "dft", "energy_above_hull_meV_per_atom": 40, "magnetic_order": "none"}, "notes_on_the_results": {"notes": ["The free electrons' plasma energy is 5.72 eV (5.6 across c and 6.0 along c). The mean ε₁ first rises through zero at 2.87 eV, but with an ε₂ of 11 that is too damped to count as a plasmon. The lowest zero that is sharp, or has little loss, is the plasmon at 15.34 eV.", "Up to 8 eV, the mean ε₂ of the transitions between bands has a local peak of 12 at 3.1 eV. It is already over 1 at 0.3 eV, the lowest energy that is looked at, so no onset is given. A clear window, in which it stays under 1 just above the plasmon, is looked for only where the plasmon lies under 5 eV.", "At 633 nm, by axis, ε is −5.9 + 13i across c and −15 + 12i along c. Depending on the polarisation, it reflects 58% across c and 74% along c, a contrast of 17 points by the unrounded values.", "The absorption of a small sphere of it in water has no strong, clear peak between 0.5 and 5 eV, but rises to 56 μm² per μm³ by 5 eV. The sphere's plasmon needs ε₁ near −3.5 and a small ε₂.", "From 2.32 eV to 3.06 eV, ε₁ is negative for one polarisation and positive for another, and that is the widest of several such stretches. But to count as hyperbolic it has to be larger in size than ε₂ in both, and no such range is 0.05 eV wide. Within that stretch it comes nearest at 2.92 eV, where ε is 1.0 + 13i across c and −1.6 + 9.4i along c."]}, "run_times": {"this_property": ["r²SCAN single point with independent-particle optics (9 atoms, 486 k-points, 113 bands, k·p interpolation between the k-points): 75 s on 4 vCPUs (AMD EPYC)."]}}